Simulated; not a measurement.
{"formula": "NaLuS2", "space_group": "R-3m", "property": "point defect", "of": {"defect": "Zr on Lu's site"}, "method": {"name": "DD-RSH-CAM supercell at one k-point, with the atoms held where r²SCAN left them after a search in PBEsol, and corrected for its size", "program": "VASP 6.6.1, with our DFT code for the band gap and the permittivities, and pydefect 0.10.1 for the correction", "known_error": "Seventeen donors' levels were 0.19 eV from measured ones on average, but the six deeper than 0.1 eV were 0.4 off and the worst 1.7."}, "notes": ["Charges from +1 to −3 were calculated, in a supercell of 48 atoms whose images lie 10.4 Å apart. There, at one mean-value k-point, away from Γ, VASP relaxed 18 defect structures with PBEsol, and then, with r²SCAN, the best at each charge that the defect held. A relaxation stops, often at its first step in the second functional, once it is predicted to gain under 4 meV more in the first or 8 meV in the second, and that gain is counted. One that runs out of steps may have up to 50 meV left. The size correction (after Kumagai and Oba) uses a static permittivity of 8.2 to 14.1 by axis.", "Where Zr has a partly filled d or f shell, its levels are less sure, since its structures and spins come from semilocal functionals, and a hybrid too can misplace such a shell.", "Each charge's spin was chosen at a k-point that splits degenerate levels, and in PBEsol unless another came close there, so a higher one may be the true one. Only the nearest neighbours are listed, so longer bonds may be left out.", "The remaining notes are on the crystal's structure and ground state.", "The gap in r²SCAN is typically 20 to 30% too narrow, by our tests."], "caution": "Some of these results are doubtful; see the notes after them.", "values": {"host_band_gap_eV": 4.01, "stable_charges": [1, 0, -1], "further_charges_may_be_stable": true, "transition_levels": [{"charges": "+1/0", "above_valence_band_eV": 2.93, "below_conduction_band_eV": 1.08}, {"charges": "0/-1", "above_valence_band_eV": 3.67, "below_conduction_band_eV": 0.33}]}, "structure": {"cell": {"a": 3.886, "c": 19.825}, "sites": [["Na", "3a", 0, 0, 0], ["Lu", "3b", 0, 0, 0.5], ["S", "6c", 0, 0, 0.2414]], "relaxed_in": "r²SCAN", "starting_structure": "a measured one from the Crystallography Open Database"}, "ground_state": {"method": "r²SCAN", "program": "our DFT code", "energy_above_hull_meV_per_atom": 0, "magnetic_order": "none"}, "notes_on_the_results": {"notes": ["VASP then ran DD-RSH-CAM on five of the defect's structures and on the perfect cell, with the atoms held. Those are the states that were stable in r²SCAN or might become so, with any other spin that lay lowest in PBEsol but that neither of the two could hold, and the hybrid hasn't tested any other charge. The valence-band top is the perfect cell's highest level, moved by r²SCAN's step from its k-point to the true top, and the gap of 4.0 eV is DD-RSH-CAM's by our DFT code. DD-RSH-CAM's share of exact exchange falls from 100% at short range to 21% at long range, which is the inverse of the crystal's electronic permittivity, and is half way between at 0.4 Å.", "As the Fermi level rises through the gap, the defect's charge goes from +1 to 0, then −1. (+1/0) lies 2.93 eV above the valence-band top and 1.08 eV below the conduction-band bottom. (0/−1) lies 3.67 eV above the valence-band top and 0.33 eV below the conduction-band bottom.", "Counting from the valence-band top, the study from r²SCAN's energies, in HSE06's gap of 3.3 eV, has (+1/0) at 2.27 eV. That puts (+1/0) 1.01 eV below HSE06's conduction-band bottom. That study's energy at a charge of 0 isn't plain r²SCAN's, whose self-interaction tends to spread a carrier. The trapped electron's energy is taken from its orbital, as calculated in the same structure without that carrier. Not all of that study's levels are settled.", "At a charge of +1, it has 6 S at 2.60 Å, where Lu had 6 S at 2.69 Å. At a charge of 0, with one unpaired electron and 86% of the atoms' spin on one Zr, it has 6 S at 2.62 to 2.66 Å, where Lu had 6 S at 2.69 Å. At a charge of −1, with two unpaired electrons and 77% of the atoms' spin on one Zr, it has 6 S at 2.68 to 2.72 Å, where Lu had 6 S at 2.69 Å.", "With self-interaction taken out, the study in r²SCAN traps an electron 1.01 eV from the conduction-band bottom, at a charge of 0. Methods can differ by half an eV or more on such a carrier, even on one structure.", "No starting structure put a second electron into the first one's distortion, so a state with two may lie lower than any here, which would deepen its level or add one."]}, "run_times": {"this_property": ["Our DFT code, r²SCAN DFPT permittivity and Born charges with their ground state (4 atoms, 108 k-points, further k-points of its own for the field's response): 9 s on 4 vCPUs (AMD EPYC).", "Our DFT code, RPA@r²SCAN dielectric matrix at one q-point with its ground state (4 atoms, 4 k-points, 776 empty bands, 150 eV screening cutoff): 4 s on 4 vCPUs (AMD EPYC).", "Our DFT code, DD-RSH-CAM single point (4 atoms, 108 k-points): 27 s on 16 vCPUs (AMD EPYC).", "Our DFT code, r²SCAN single point (4 atoms, 108 k-points): 4 s on 4 vCPUs (Intel Xeon).", "Our DFT code, HSE06 single point (4 atoms, 108 k-points): 8 s on 16 vCPUs (AMD EPYC).", "Our DFT code, r²SCAN single point with band energies (4 atoms, 256 k-points, bands at 4 k-points): 8 s on 4 vCPUs (Intel Xeon).", "Our DFT code, r²SCAN DFPT Γ-point phonons, permittivity and Born charges with their ground state (4 atoms, 108 k-points, further k-points of its own for the field's response): 42 s on 4 vCPUs (Intel Xeon).", "pydefect, finite-size charge corrections, 28 runs: 1 to 4 s each on 4 vCPUs, summing to 68 s.", "Its runs, timed or not, include those on the perfect crystal, and the semilocal search for the defect's structures."]}}